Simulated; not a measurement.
{"formula": "Au2AgGa", "space_group": "P2_1/c", "property": "plasma frequency and Fermi velocity", "method": {"name": "r²SCAN", "program": "The DFT code and BoltzTraP2 26.3.1", "known_error": "In our tests on 28 metals, its plasma frequencies missed the measured ones by 13% in the median and were mostly too high, most of all in the magnets Fe and FeSn, at 1.7 and 2.6 times the measured."}, "notes": ["BoltzTraP2 interpolated the bands from 12192 irreducible k-points. The sums over the Fermi surface are at 300 K, without spin–orbit coupling. The plasma frequency is Drude's, unscreened. All electrons are taken to have one mean free path λ, which isn't calculated. Correlations that make electrons heavier are left out."], "structure": {"cell": {"a": 9.418, "b": 5.92, "c": 4.969, "beta": 91.38}, "sites": [["Au", "4e", 0.1129, 0.1088, 0.3512], ["Au", "4e", 0.3669, 0.6261, 0.07], ["Ag", "4e", 0.3804, 0.1316, 0.0776], ["Ga", "4e", 0.1421, 0.5825, 0.3694]], "relaxed_in": "r²SCAN", "starting_structure": "a calculated one from the Alexandria database"}, "values": {"plasma_frequency_eV": 5.72, "rms_fermi_velocity_1e5_m_per_s": 8.84, "resistivity_times_mean_free_path_1e-16_ohm_m2": 14.1, "lowest_plasma_frequency_eV": 5.42, "highest_plasma_frequency_eV": 5.96, "resistivity_times_mean_free_path_along_best_axis_1e-16_ohm_m2": 13.1, "resistivity_times_mean_free_path_along_worst_axis_1e-16_ohm_m2": 15.5}, "ground_state": {"method": "r²SCAN", "program": "dft", "energy_above_hull_meV_per_atom": 55, "magnetic_order": "none"}, "notes_on_the_results": {"notes": ["The plasma frequency is 5.96 eV at 4° from [10−1], 5.76 along b and 5.42 at 23° from the normal to the ab plane, with a root mean square of 5.72. On their own k-mesh, these sums have 0.28 states per eV and atom at the Fermi level.", "The resistivity times λ is 13.1 × 10⁻¹⁶ Ω m² at 4° from [10−1], 13.7 along b and 15.5 at 30° from [101], with a harmonic mean of 14.1."]}, "run_times": {"this_property": ["r²SCAN single point with band energies, 37 runs (16 atoms, 180 k-points): from 22 s (bands at 87 k-points) to 2.2 min (bands at 641 k-points) on 16 vCPUs, summing to 39 min.", "BoltzTraP2, band interpolation and Boltzmann transport, 4 runs (16 atoms, 8 bands): from 7 s (87 irreducible k-points) to 20 s (1,528 irreducible k-points) on 4 vCPUs (Intel Xeon), summing to 53 s.", "BoltzTraP2, band interpolation and Boltzmann transport, 2 runs (16 atoms, 8 bands): 48 s (4,359 irreducible k-points) and 4.6 min (12,192 irreducible k-points) on 32 vCPUs (AMD EPYC).", "Together these used 13 vCPU-hours."]}}